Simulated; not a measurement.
{"formula": "SrHfS3", "space_group": "P2_1/m", "property": "band gap", "method": {"name": "HSE06, without phonons or spin–orbit coupling, but for the values that name the coupling", "program": "dft", "known_error": "In our tests on 150 semiconductors to which it gave 1 to 4 eV, HSE06 missed the measured gap by 0.3 eV on average, and was up to about 1 eV too narrow in ionic ones."}, "notes": ["The change that spin–orbit coupling makes to the gap is from HSE06 made self-consistent with it.", "Coordinates of k are in the reciprocal axes of the conventional cell."], "caution": "The crystal's structure or ground state is in some doubt; see the notes after the results.", "structure": {"cell": {"a": 7.325, "b": 3.79, "c": 9.192, "beta": 106.34}, "sites": [["Sr", "2e", 0.2487, 0.25, 0.1826], ["Hf", "2e", 0.8119, 0.25, 0.3252], ["S", "2e", 0.4168, 0.25, 0.6724], ["S", "2e", 0.8063, 0.25, 0.065], ["S", "2e", 0.9257, 0.25, 0.6259]], "relaxed_in": "r²SCAN", "starting_structure": "a calculated one from the Alexandria database"}, "values": {"band_gap_eV": 1.82, "gap_type": "indirect, but nearly direct", "valence_top_at": "zone-boundary point k = (0.5, 0, −0.5)", "conduction_bottom_at": "Γ", "least_direct_gap_eV": 1.85, "least_direct_gap_at": "Γ", "band_gap_with_spin_orbit_eV": 1.83, "least_direct_gap_with_spin_orbit_eV": 1.85}, "ground_state": {"method": "r²SCAN", "program": "dft", "energy_above_hull_meV_per_atom": 68, "band_gap_eV": 1.32, "band_gap_with_spin_orbit_eV": 1.32, "magnetic_order": "none"}, "notes_on_the_results": {"notes": ["The remaining notes are on the crystal's structure and ground state.", "The crystal lies 68 meV per atom above another structure of this formula, one from OQMD in space group Pnma."]}, "run_times": {"this_property": ["HSE06 single point with band energies, 2 runs (10 atoms): 7 s (18 k-points, bands at 1 k-point) and 51 s (70 k-points, bands at 4 k-points) on 16 vCPUs.", "HSE06+SOC single point with band energies (10 atoms, 18 k-points, bands at 1 k-point): 78 s on 16 vCPUs (Intel Xeon).", "Together these used 36 vCPU-minutes."]}}